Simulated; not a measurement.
{"material": "A stack of MoSe₂, WSe₂ and WSe₂, from the bottom, stacked as AbA BaB AbA", "series": ["A stack of MoSe₂, WSe₂ and WSe₂, from the bottom: the stacking changes"], "method": "Plane-wave PAW DFT in VASP, with static nuclei and a dipole correction, for a free-standing stack. It's relaxed in r²SCAN+rVV10 at 380 eV and 12×12 k-points, and again in each of rev-vdW-DF2, optB86b-vdW and LDA, on that method's own lattice. The layers are strained to one lattice, at which their tensions cancel, so there is no moiré. HSE06-D3(BJ) gives single points on the r²SCAN+rVV10 structures, at 350 eV and 9×9 k-points. Levels are generalised Kohn–Sham ones, on the mesh and the lines of symmetry, or for HSE06 on its mesh and at the main method's edges and valleys. Spin–orbit coupling is left out unless it's named, and starts with spin were tried in r²SCAN+rVV10. Each layer's type of structure is assumed, and it may never have been made in that form. The stacking is chosen, and keeps its threefold symmetry. It needn't be the lowest. The FFT grids are set by hand, so that compared runs share them, and VASP warns wherever one is under its accurate size.", "definitions": "A stacking's letters are its planes' sites from the bottom, with capitals for the anions and a space between layers. Two layers are parallel if the sites run the same way from the first plane of each to its second. The binding energy is against the layers alone on the same lattice, per area of one interface, and a spacing is between the facing planes of atoms. The potential's step is the electrostatic potential in the vacuum above less that below, and so is positive where the dipole points up. An electron's vacuum level is that much higher below than above. The polarisation is the dipole per area, which is ε₀ times the step. The moved electrons are those that cross the middle of a gap as the layers are put together.", "known_errors": ["Against measurements, r²SCAN+rVV10's mean absolute error, as a share of their mean, is 16% for the steps of BN's and four dichalcogenides' parallel stacks of 2 to 6 layers (chiefly Wang et al., arXiv:2108.07659, and Cao et al., arXiv:2407.20303; 14 values, mostly too low; 18% in changes between like cases, with 13 of 16 the right way; mark met); 0.3% for hexagonal layers' lattice constants, against their bulk crystals' (11 values, mostly too high; 2.2% in changes between like cases, with 53 of 53 the right way; mark met); 1.6% for the distances between layers' middles, against their bulk crystals' (13 values, mostly too high; 3.4% in changes between like cases, with 67 of 67 the right way; mark met). The marks are our own, and were set beforehand.", "r²SCAN+rVV10's steps are 10% off measured ones in bilayers and 20% in thicker stacks, for BN and dichalcogenides. It puts MoS₂'s above those of WS₂, MoSe₂ and WSe₂, where the one study of all four puts it lowest.", "The LDA has no long-range dispersion. Its binding energies in an early sample of bilayers differ from r²SCAN+rVV10's by 34% (144 cases, mostly below, and 50% at worst).", "Band edges and gaps weren't checked against measurements. These methods' gaps, HSE06's included, are usually under a free layer's quasiparticle gap."], "layers": [{"layer": "MoSe₂", "structure": "trigonal prismatic (H)", "r²SCAN+rVV10": {"own_lattice_constant_A": 3.302, "strain_percent": 0.02, "size_of_its_own_step_V": 0.0}}, {"layer": "WSe₂", "structure": "trigonal prismatic (H)", "r²SCAN+rVV10": {"own_lattice_constant_A": 3.303, "strain_percent": -0.01, "size_of_its_own_step_V": 0.0}}], "each_layer_against_the_one_below": ["antiparallel", "antiparallel"], "lattice_constant_A": {"r²SCAN+rVV10": 3.303, "rev-vdW-DF2": 3.297, "optB86b-vdW": 3.295, "LDA": 3.25}, "binding_energy_meV_per_A2": {"r²SCAN+rVV10": 22.18, "LDA": 13.49}, "spacings_from_the_bottom_A": {"r²SCAN+rVV10": [3.259, 3.265], "rev-vdW-DF2": [3.168, 3.175], "optB86b-vdW": [3.18, 3.188], "LDA": [3.059, 3.069]}, "potential's_step_mV": {"r²SCAN+rVV10": 35.3, "rev-vdW-DF2": 40.1, "optB86b-vdW": 39.6, "LDA": 45.0, "HSE06-D3(BJ)": 28.2}, "methods_agree_on_its_sign": "yes", "polarisation_pC_per_m": {"r²SCAN+rVV10": 0.313, "rev-vdW-DF2": 0.355, "optB86b-vdW": 0.351, "LDA": 0.398, "HSE06-D3(BJ)": 0.25}, "electrons_moved_up_across_each_gap_1e12_per_cm2": {"r²SCAN+rVV10": [-1.14, 0.08]}, "gap_eV": {"r²SCAN+rVV10": 1.176, "rev-vdW-DF2": 1.056, "rev-vdW-DF2 with spin–orbit coupling": 0.962, "optB86b-vdW": 1.08, "LDA": 0.989, "HSE06": 1.543}, "valence_and_conduction_edges_against_the_vacuum_above_eV": {"r²SCAN+rVV10": [-5.143, -3.967], "rev-vdW-DF2": [-5.155, -4.099], "rev-vdW-DF2 with spin–orbit coupling": [-5.091, -4.129], "optB86b-vdW": [-5.119, -4.039], "LDA": [-5.13, -4.142], "HSE06": [-5.324, -3.781]}, "their_places": {"r²SCAN+rVV10": ["Γ, with 14%, 61% and 25% on the layers from the bottom", "K, with 100%, 0% and 0% on the layers from the bottom"], "rev-vdW-DF2 with spin–orbit coupling": ["K, with 0%, 2% and 98% on the layers from the bottom", "0.53 of the way from Γ to K, with 48%, 43% and 9% on the layers from the bottom"], "HSE06": ["Γ, with 13%, 61% and 26% on the layers from the bottom", "K, with 100%, 0% and 0% on the layers from the bottom"]}, "r²SCAN+rVV10_structure": {"cell_A": [[2.8604, -1.6514, 0.0], [2.8604, 1.6514, 0.0], [0.0, 0.0, 31.0]], "fractional_positions": {"Se": "0.0000 0.0000 0.2336; 0.0000 0.0000 0.3408; 0.3333 0.3333 0.4459; 0.3333 0.3333 0.5535; 0.0000 0.0000 0.6589; 0.0000 0.0000 0.7665", "Mo": "0.3333 0.3333 0.2872", "W": "0.0000 0.0000 0.4997; 0.3333 0.3333 0.7127"}}, "run_times": ["r²SCAN+rVV10 relaxation in VASP, 8 runs (3 atoms): 38 to 112 s each on 8 vCPUs (AMD EPYC).", "r²SCAN+rVV10 relaxation in VASP, 5 runs (3 to 9 atoms): 89 to 419 s each on 16 vCPUs (AMD EPYC, Intel Xeon).", "r²SCAN+rVV10 single point and bands in VASP (9 atoms): 312 s on 16 vCPUs (AMD EPYC).", "rev-vdW-DF2 relaxation in VASP, 11 runs (3 to 9 atoms): 27 to 295 s each on 8 vCPUs (AMD EPYC, Intel Xeon).", "rev-vdW-DF2 single point and bands in VASP (9 atoms): 217 s on 16 vCPUs (AMD EPYC).", "rev-vdW-DF2 single point and bands with spin–orbit coupling in VASP (9 atoms): 356 s on 32 vCPUs (AMD EPYC).", "optB86b-vdW relaxation in VASP, 11 runs (3 to 9 atoms): 34 to 266 s each on 8 vCPUs (AMD EPYC, Intel Xeon).", "optB86b-vdW single point and bands in VASP (9 atoms): 243 s on 16 vCPUs (AMD EPYC).", "LDA relaxation in VASP, 11 runs (3 to 9 atoms): 19 to 262 s each on 8 vCPUs (AMD EPYC).", "LDA single point and bands in VASP (9 atoms): 134 s on 16 vCPUs (AMD EPYC).", "r²SCAN+rVV10 single points with spin in VASP (9 atoms): 856 s on 16 vCPUs (AMD EPYC).", "r²SCAN+rVV10 single points of the layers, together and alone, in VASP (9 atoms): 304 s on 16 vCPUs (AMD EPYC).", "HSE06-D3(BJ) single point in VASP (9 atoms): 3,775 s on 32 vCPUs (AMD EPYC)."]}